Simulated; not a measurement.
{"formula": "Rb3TeSe2", "space_group": "P-62m", "property": "orbital make-up of the electronic states", "method": {"name": "r²SCAN+rVV10, with Löwdin's projections of the states", "program": "our DFT code", "known_error": "In our tests on 61 crystals, our DFT code and VASP agreed within 0.05 eV on a centre and 1 point on a share nine times in ten, but another choice of orbitals often changes a share by 10 to 60% of itself, and typically moves a centre by 0.1 eV, or by 0.3 for an early metal's d and 0.7 for a metal's p."}, "notes": ["Our DFT code projects the states on free atoms' orbitals, made orthogonal by Löwdin's method, and our own script averages over energy, so counts and shares are approximate.", "A shell's centre is the mean energy of the middle 80% of its filled states, over all its element's atoms, and its marks are the means around their 10% and 90% points. Its count includes its share of the bonds, so a formally empty shell has one too.", "Energies are from the valence-band top, and states are counted down to −17 eV. A shell may have gaps between its marks, so its centre is a mean and needn't be a level. Weight in a distant band can pull a mark far out, and the centre too.", "The shares of the highest filled and the lowest empty state are means over any states that are degenerate with them. Those within 0.3 eV can differ, since a flatter band nearby can outweigh that state.", "The rest of the states lies in shells that aren't named, such as most elements' outer s, or in no orbital, as between the atoms. Most metals' empty p shells aren't projected on, so their neighbours' counts and shares take in part of that weight.", "These states are calculated without spin–orbit coupling, which would split Rb 4p, Se 4p and Te 5p.", "The remaining notes are on the crystal's structure and ground state.", "Without spin–orbit coupling, a narrow gap in r²SCAN+rVV10 of a compound of Sb, Te, Hg or Tl can be too wide as well as too narrow.", "With spin–orbit coupling a gap in r²SCAN+rVV10 is usually too narrow, so it needn't be nearer the real one than the gap without."], "values": {"filled_shells": {"Rb 4p": {"electrons_per_atom": 6.0, "centre_eV": -11.1, "lower_mark_eV": -11.4, "upper_mark_eV": -10.7}, "Te 5s": {"electrons_per_atom": 1.8, "centre_eV": -10.12, "lower_mark_eV": -11.8, "upper_mark_eV": -8.3}, "Te 5p": {"electrons_per_atom": 4.8, "centre_eV": -1.49, "lower_mark_eV": -3.7, "upper_mark_eV": -0.2}, "Se 4p": {"electrons_per_atom": 4.8, "centre_eV": -1.82, "lower_mark_eV": -4.1, "upper_mark_eV": -0.4}}, "shares_within_0.3_eV_of_the_valence_band_top_percent": {"Te 5p": 90, "Se 4p": 6, "the rest": 4}, "shares_within_0.3_eV_of_the_conduction_band_bottom_percent": {"Te 5p": 70, "Se 4p": 11, "Te 5s": 9, "the rest": 11}, "shares_of_the_highest_filled_state_percent": {"Te 5p": 86, "Se 4p": 12, "the rest": 2}, "shares_of_the_lowest_empty_state_percent": {"Te 5p": 81, "Te 5s": 11, "the rest": 7}}, "structure": {"cell": {"a": 9.498, "c": 6.314}, "sites": [["Rb", "3f", 0.3324, 0, 0], ["Rb", "3g", 0.6367, 0, 0.5], ["Te", "2e", 0, 0, 0.2798], ["Se", "4h", "1/3", "2/3", 0.1923]], "relaxed_in": "r²SCAN+rVV10", "starting_structure": "a calculated one from the Open Quantum Materials Database"}, "ground_state": {"method": "r²SCAN+rVV10", "program": "our DFT code", "energy_above_hull_meV_per_atom": 35, "magnetic_order": "none"}, "notes_on_the_results": {"notes": ["The highest energy at which Rb 4p holds most of the states is −10.65 eV, with no empty range between that and the next filled states."]}, "run_times": {"this_property": ["Our DFT code, r²SCAN+rVV10 single point with density of states (12 atoms, 80 k-points, 441-point k-mesh for the density of states): 48 s on 16 vCPUs (Intel Xeon)."]}}